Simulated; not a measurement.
{"formula": "Ag6Cl5F", "space_group": "C2/m", "property": "refractive index and optical absorption", "method": {"name": "r²SCAN by independent particles, moved to HSE06's gap, without excitons, local fields, phonons or spin–orbit coupling", "program": "dft", "known_error": "In our tests on 54 crystals with direct gaps over 1.2 eV, it missed the refractive index measured below the gap by 3% on average, while Abbe numbers were about a quarter too high, and absorption near the edge was often only half the measured."}, "notes": ["The onsets share the error of HSE06's gap. In our tests on 80 compounds of Cu or Ag, HSE06 missed the measured gap by 0.35 eV on average, and was usually too narrow.", "The remaining notes are on the crystal's structure and ground state.", "r²SCAN puts Cu's and Ag's filled d levels too high, so such a compound's gap is typically 1 to 2 eV too narrow, and can close."], "values": {"refractive_index_at_long_wavelengths": 2.06, "electronic_permittivity": 4.26, "refractive_index_at_589_nm": 2.13, "birefringence_at_long_wavelengths": 0.002, "birefringence_at_589_nm": 0.002, "abbe_number": null, "onset_of_direct_absorption_at_1_per_μm_eV": 3.87, "onset_above_band_gap_eV": 1.86, "onset_of_direct_absorption_at_10_per_μm_eV": 4.23, "direct_absorption_at_589_nm_per_μm": 0, "efficiency_of_an_ideal_solar_cell_0.5_μm_thick_by_direct_absorption_percent": 1.0}, "structure": {"cell": {"a": 6.676, "b": 11.513, "c": 6.659, "beta": 109.48}, "sites": [["Ag", "4i", 0.2713, 0, 0.7341], ["Ag", "8j", 0.2333, 0.3463, 0.7374], ["Cl", "2a", 0, 0, 0], ["Cl", "4g", 0, 0.3329, 0], ["Cl", "4h", 0, 0.1676, 0.5], ["F", "2d", 0, 0.5, 0.5]], "relaxed_in": "r²SCAN", "starting_structure": "a calculated one from the Alexandria database"}, "ground_state": {"method": "r²SCAN", "program": "dft", "energy_above_hull_meV_per_atom": 4, "magnetic_order": "none"}, "notes_on_the_results": {"notes": ["Every transition is moved up by 0.97 eV, which makes the least direct gap 2.12 eV, as in HSE06. The band gap in HSE06 is 2.02 eV, and without phonons nothing is absorbed between the two.", "The transition across r²SCAN's least direct gap, at Γ, is forbidden or nearly so: its Kane energy 2|p|²/m is under 0.01 eV. The first transition at that point whose mean Kane energy is 1 eV or more lies 2.53 eV higher.", "Direct absorption that is under 1 per μm, but can still matter in a thick piece, begins at the least direct gap of 2.12 eV.", "Some polarisation reaches 1 per μm at 3.81 eV, and at 3.93 eV all of them do, a spread of 0.12 eV. The first polarisation lies at 23° from a and the last at 36° from c, 84° apart.", "Up to 9 eV, the mean ε₂, smoothed by 0.1 eV, has peaks of 2.6 at 4.7 eV and 4.7 at 6.3 eV.", "The mean index rises by 0.0513 from 656 to 486 nm, for an Abbe number of 22.0, which doesn't count, since the crystal absorbs at or near those wavelengths.", "Sunlight (AM1.5G) offers 14.2 mA/cm² above the band gap of 2.02 eV, of which a film 500 nm thick on a mirror, with no reflection at its front, absorbs 0.6 by direct transitions. With only the radiative loss of a perfect absorber with that gap, a film's efficiency would be 1.0%."]}, "run_times": {"this_property": ["HSE06 single point with band energies (12 atoms, 4×4×4 k-mesh, bands at 3 k-points): 53 s on 16 vCPUs (Intel Xeon).", "r²SCAN single point with independent-particle optics (12 atoms, 84 k-points, 125 bands, k·p interpolation between the k-points): 1.9 min on 4 vCPUs (Intel Xeon).", "r²SCAN single point with independent-particle optics (12 atoms, 84 k-points, 1 k-point for the optics, 18 empty bands): 33 s on 4 vCPUs (Intel Xeon).", "Together these used 24 vCPU-minutes."]}}